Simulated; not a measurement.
{"formula": "Fe3Ni4", "space_group": "Immm", "property": "Bader charges", "method": {"name": "r²SCAN, with Bader's analysis of the density", "program": "our DFT code", "known_error": "In our tests on over 100 crystals, our DFT code's and VASP's mean charges of an element differed by 0.01 e in the median, and by about 0.3 e at most, in perchlorates, where our DFT code's match a calculation with all the electrons."}, "notes": ["Sites are numbered by element in the order of the structure's list, and are given only where an element's atoms differ by 0.05 e or more.", "A Bader charge is not an oxidation state: in a salt it's usually smaller, and in an alloy it also counts how the atoms share the space.", "Our own script averages the atoms' charges, and gives any maximum of the density on a bond between two like atoms of a non-metal or metalloid to those atoms.", "Electrons between the atoms, as in an electride, count as an atom's unless the density has a maximum there.", "The remaining notes are on the crystal's structure and ground state.", "r²SCAN puts the magnetic metals Cr, Fe and Co too low in energy beside many of their compounds, so one that has been made can seem unstable, most of all where that element is among its competing phases.", "r²SCAN can give a metal moments that are too large, or that the real one lacks, and can choose the wrong order."], "structure": {"cell": {"a": 2.509, "b": 3.49, "c": 17.741}, "sites": [["Fe", "2a", 0, 0, 0], ["Fe", "4i", 0, 0, 0.1452], ["Ni", "4i", 0, 0, 0.2857], ["Ni", "4i", 0, 0, 0.4286]], "relaxed_in": "r²SCAN", "starting_structure": "a calculated one from the Alexandria database"}, "values": {"mean_charges_e": {"Fe": 0.36, "Ni": -0.27}, "charges_of_unlike_sites_e": {"Ni1": -0.21, "Ni2": -0.32}, "mean_basin_volumes_Å3": {"Fe": 10.6, "Ni": 11.5}}, "ground_state": {"method": "r²SCAN", "program": "our DFT code", "energy_above_hull_meV_per_atom": 21, "magnetic_order": "ferromagnetic"}, "run_times": {"this_property": ["Our DFT code, r²SCAN single point with Bader charges (7 atoms, 1,280 k-points, spin-polarised): 44 s on 16 vCPUs (AMD EPYC)."]}}